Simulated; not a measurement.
{"formula": "TbErAg2Se4", "space_group": "Cmm2", "property": "band gap", "method": {"name": "HSE06, without phonons or spin–orbit coupling", "program": "our DFT code", "known_error": "In our tests on 80 compounds of Cu or Ag, HSE06 missed the measured gap by 0.35 eV on average, and was usually too narrow."}, "notes": ["Real 4f levels can lie within the gap, and absorb light below it.", "The remaining notes are on the crystal's structure and ground state.", "Tb and Er are calculated as trivalent, with their 4f electrons held in the core, so those moments and levels are left out. Their PAW files are pslibrary's, regenerated with an added f projector that was set by agreement with VASP."], "values": {"band_gap_eV": 1.82, "gap_type": "direct", "valence_top_at": "Γ", "conduction_bottom_at": "Γ", "least_direct_gap_eV": 1.82}, "structure": {"cell": {"a": 9.553, "b": 9.552, "c": 4.262}, "sites": [["Ag", "4c", 0.25, 0.25, 0], ["Tb", "2a", 0, 0, 0.2108], ["Er", "2b", 0, 0.5, 0.7845], ["Se", "4d", 0.204, 0, 0.7191], ["Se", "4e", 0, 0.3005, 0.2757]], "relaxed_in": "r²SCAN", "starting_structure": "a calculated one from the Open Quantum Materials Database"}, "ground_state": {"method": "r²SCAN", "program": "our DFT code", "energy_above_hull_meV_per_atom": 0, "band_gap_eV": 1.36, "magnetic_order_without_4f_moments": "none"}, "run_times": {"this_property": ["Our DFT code, HSE06 single point with band energies (8 atoms, 105 k-points, bands at 4 k-points): 1.7 min on 16 vCPUs (AMD EPYC)."]}}